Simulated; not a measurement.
{"formula": "GeO2", "space_group": "I4_1/amd", "property": "band gap", "method": {"name": "HSE06, without phonons or spin–orbit coupling, but for the values that name the coupling", "program": "dft", "known_error": "In our tests on crystals other than halides to which it gave 4 to 6 eV, HSE06 missed 14 measured band gaps by 0.4 eV on average, nearly always too narrow, and 28 edges of absorption by as much, either way."}, "notes": ["Coordinates of k are in the reciprocal axes of the conventional cell."], "structure": {"origin_choice": 2, "cell": {"a": 3.705, "c": 9.034}, "sites": [["Ge", "4a", 0, 0.75, 0.125], ["O", "8e", 0, 0.25, 0.0821]], "relaxed_in": "r²SCAN", "starting_structure": "a calculated one from the Alexandria database"}, "values": {"band_gap_eV": 4.49, "gap_type": "indirect", "valence_top_at": "zone-boundary point k = (0.5, 0.5, 0.5)", "conduction_bottom_at": "Γ", "least_direct_gap_eV": 5.16, "least_direct_gap_at": "Γ", "band_gap_with_spin_orbit_eV": 4.49}, "measured": ["Measured on GeO2 (rutile, P42/mnm): band gap 4.68 eV.", "Measured on GeO2 (rutile, P42/mnm): band gap 4.6 eV.", "Measured on GeO2 (rutile, P42/mnm): optical gap 5.35 eV (direct-allowed transition)."], "ground_state": {"method": "r²SCAN", "program": "dft", "energy_above_hull_meV_per_atom": 83, "band_gap_eV": 3.29, "magnetic_order": "none"}, "notes_on_the_results": {"notes": ["Spin–orbit coupling doesn't change the gap in r²SCAN on this structure, and so is taken not to change HSE06's.", "The remaining notes are on the crystal's structure and ground state.", "The crystal lies 83 meV per atom above another structure of this formula, one from the Materials Project in space group P4_2/mnm."]}, "run_times": {"this_property": ["HSE06 single point with band energies (6 atoms, 75 k-points, bands at 5 k-points): 4 s on 16 vCPUs (Intel Xeon).", "r²SCAN+SOC single point with band energies (6 atoms, 147 k-points, with a search for the band edges over many further k-points): 6 s on 16 vCPUs (Intel Xeon).", "Together these used 2.7 vCPU-minutes.", "Of these, the runs added for a study of the band edges with spin–orbit coupling (methods run: r²SCAN+SOC) used 96 vCPU-seconds.", "A calculation may also rest on runs that weren't added for it."]}}